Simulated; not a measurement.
{"formula": "LaGeS3", "space_group": "P2_1/c", "property": "lattice thermal conductivity", "of": {"temperature_K": 600}, "method": {"name": "the phonons' Boltzmann equation with three-phonon, four-phonon and isotope scattering, and wave-like tunnelling between branches, on forces from r²SCAN", "program": "The DFT code, phono3py 4.13 and FourPhonon 1.3, with our own scripts for the force constants", "known_error": "In our test of r²SCAN near 300 K on 7 crystals with such strongly damped phonons, it was typically a factor of 1.4 from the measured value, and mostly too low."}, "notes": ["The crystal is taken as perfectly ordered, and any mixing of its elements on one kind of site, as in a solid solution, would usually lower the conductivity, and greatly if their masses differ widely.", "The conductivity is a mean over directions, for the perfect lattice as it is at 0 K, whether or not that survives to this temperature.", "The force constants were fitted to the forces in 70 randomly displaced supercells, with Born charges found by perturbation theory with r²SCAN.", "The strongest bonds set the cubic forces' share, which says little of a loosely held atom.", "The carriers' medians are weighted by the heat that each mode carries, and that of the free path needn't be the product of the other two. These medians follow whichever modes still carry the heat, so more scattering can raise them.", "Branches are counted from the lowest at each wavevector.", "The phonons' mesh has 315 wavevectors, and a listed mode's share of the heat is that of all its equivalent wavevectors together. The modes nearest Γ also stand for the longer waves that the mesh misses, so their shares, and those of the lowest frequencies, depend on the mesh.", "Tunnelling between branches is in the conductivity, and is left out of the shares of the heat and of the medians.", "An element's sites are numbered in the order in which the structure lists them.", "Wavevectors q are in the reciprocal axes of the conventional cell.", "The remaining notes are on the crystal's structure and ground state.", "The gap in r²SCAN is typically 20 to 30% too narrow, by our tests."], "caution": "Some of these results are doubtful; see the notes after them.", "values": {"conductivity_W_per_m_K": 0.79, "conductivity_by_axis_W_per_m_K": {"a": 0.73, "b": 0.91, "c": 0.75}, "principal_conductivities_W_per_m_K": [0.71, 0.75, 0.91], "isotopically_pure_conductivity_W_per_m_K": 0.79, "conductivity_in_100_nm_grains_W_per_m_K": 0.68, "conductivity_by_axis_within_one_100_nm_grain_W_per_m_K": {"a": 0.64, "b": 0.75, "c": 0.65}, "frequency_below_which_heat_is_carried_in_100_nm_grains_cm-1": {"50%": 39, "90%": 92}, "percent_of_heat_by_the_lowest_three_branches_in_100_nm_grains": 76, "lattice_thermal_diffusivity_mm2_per_s": 0.47, "isochoric_heat_capacity_MJ_per_m3_K": 1.68, "heat_carriers": {"median_free_path_nm": 13, "median_speed_km_per_s": 2.3, "median_lifetime_ps": 4.9, "percent_of_heat_capacity_that_carries_half_the_heat": 0.43}, "frequency_below_which_heat_is_carried_cm-1": {"50%": 34, "90%": 82}, "percent_of_heat_by_frequency_cm-1": {"0 to 20": 20, "20 to 40": 42, "40 to 60": 21, "60 to 80": 6, "80 to 100": 4, "100 to 120": 1, "120 to 140": 1, "over 140": 5}, "percent_of_heat_by_branch": {"1": 26, "2": 26, "3": 28, "4": 4, "5": 2, "6": 1, "7 to 60": 13}, "modes_that_carry_the_most_heat": [{"branch": 3, "at": "q = (0, 1/7, 0)", "equivalent_wavevectors": 2, "frequency_cm-1": 27, "speed_km_per_s": 4.2, "lifetime_ps": 22, "percent_of_heat": 6.7}, {"branch": 3, "at": "q = (1/9, 1/7, −1/5)", "equivalent_wavevectors": 4, "frequency_cm-1": 39, "speed_km_per_s": 4.1, "lifetime_ps": 6.8, "percent_of_heat": 3.3}, {"branch": 3, "at": "q = (1/9, 0, −1/5)", "equivalent_wavevectors": 2, "frequency_cm-1": 26, "speed_km_per_s": 3.9, "lifetime_ps": 12, "percent_of_heat": 2.9}, {"branch": 1, "at": "q = (0, 1/7, 0)", "equivalent_wavevectors": 2, "frequency_cm-1": 16, "speed_km_per_s": 2.5, "lifetime_ps": 24, "percent_of_heat": 2.5}, {"branch": 3, "at": "q = (1/9, 1/7, 0)", "equivalent_wavevectors": 4, "frequency_cm-1": 40, "speed_km_per_s": 4.1, "lifetime_ps": 4.9, "percent_of_heat": 2.5}, {"branch": 2, "at": "q = (1/9, 0, −1/5)", "equivalent_wavevectors": 2, "frequency_cm-1": 17, "speed_km_per_s": 2.5, "lifetime_ps": 21, "percent_of_heat": 2.3}, {"branch": 2, "at": "q = (0, 1/7, 0)", "equivalent_wavevectors": 2, "frequency_cm-1": 16, "speed_km_per_s": 2.6, "lifetime_ps": 19, "percent_of_heat": 2.2}, {"branch": 3, "at": "q = (0, 1/7, 1/5)", "equivalent_wavevectors": 4, "frequency_cm-1": 42, "speed_km_per_s": 4.1, "lifetime_ps": 4.4, "percent_of_heat": 2.1}], "heat_capacity_weighted_anharmonic_linewidth_percent_of_frequency": 5.8, "cubic_forces_at_classical_thermal_displacements_percent_of_harmonic": 25, "four_phonon_percent_of_heat_carrying_phonons_scattering": 10, "tunnelling_percent_of_conductivity": 27}, "structure": {"cell": {"a": 6.782, "b": 7.669, "c": 11.247, "beta": 124.44}, "sites": [["La", "4e", 0.2139, 0.1254, 0.2528], ["Ge", "4e", 0.1502, 0.604, 0.0711], ["S", "4e", 0.0697, 0.1801, 0.9298], ["S", "4e", 0.2921, 0.6878, 0.9452], ["S", "4e", 0.4193, 0.0198, 0.777]], "relaxed_in": "r²SCAN", "starting_structure": "a calculated one from the Alexandria database"}, "ground_state": {"method": "r²SCAN", "program": "dft", "energy_above_hull_meV_per_atom": 21, "magnetic_order": "none"}, "notes_on_the_results": {"notes": ["The direction of the lowest principal value lies 18° from the normal to b and c.", "The conductivity would be 9% higher without four-phonon scattering, and unchanged in the relaxation-time approximation.", "Our own correction for the longest sound waves, which phono3py's mesh samples poorly, gives 14% of the conductivity.", "The grains' walls are taken to scatter every phonon. The conductivity in grains includes 0.21 W/(m K) of tunnelling, which was calculated again with the walls' scattering added to the modes' widths. The values by axis within one grain include tunnelling.", "Tunnelling isn't calculated again for the mean values without four-phonon scattering and with one isotope of each element, but is held at 0.21 W/(m K).", "By the fitted force constants, the lowest optical mode at Γ is 64 cm⁻¹, moving the atoms mostly along a, with 72% of its kinetic energy on La, 18% on S and 10% on Ge; and the lowest mode of the waves that double the cell, at q = (1/2, 0, 0), is 39 cm⁻¹, with 63% of its kinetic energy on La, 20% on Ge and 18% on S (11% on S3). Under 40 cm⁻¹ the fit can be off by tens of cm⁻¹, and can hide a weak instability. A mode can be low because its atoms are heavy, so these shares needn't show which atom is held most loosely.", "At 600 K its phonons are strongly damped. Heat then also shifts their frequencies, which is left out, and can change the value by a third or more.", "A separate calculation of its harmonic spectrum, by frozen waves, found no imaginary mode at its own wavevectors."]}, "run_times": {"this_property": ["Drawing of randomly displaced supercells: 2 s on 4 vCPUs (AMD EPYC).", "r²SCAN single point, 74 runs: from 9 s (60 atoms, 6 k-points) to 55 s (100 atoms, 9 k-points) on 16 vCPUs, summing to 28 min.", "r²SCAN DFPT permittivity and Born charges with their ground state (20 atoms, 36 k-points, further k-points of its own for the field's response): 23 s on 16 vCPUs (AMD EPYC).", "phono3py and FourPhonon, phonon Boltzmann transport with three-phonon scattering and randomly sampled four-phonon processes, after a fit of force constants to given forces (20 atoms, 315 three-phonon q-points): 7.1 min on 16 vCPUs (Intel Xeon).", "Together these used 9.4 vCPU-hours."]}}